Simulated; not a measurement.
{"formula": "SmHP4O12", "space_group": "P-1", "property": "effective masses", "method": {"name": "r²SCAN without spin–orbit coupling or phonons, as the bare bands' conductivity masses, averaged over each edge's carriers at 300 K", "program": "Our DFT code and BoltzTraP2 26.3.1"}, "notes": ["A carrier's mass is the harmonic mean over directions.", "The distance to the next band is the least at one k-point, among the states within 0.1 eV of the edge.", "A density-of-states mass gives the effective density of states at 300 K, and can lie under the conductivity mass where a band isn't parabolic.", "Real 4f levels, which are left out, can lie within the gap, and then take the place of a band edge.", "Values are capped at 50 mₑ. A heavier mass is only rough, and the interpolation's noise can make it far too light.", "Coordinates of k are in the reciprocal axes of the conventional cell.", "The remaining notes are on the crystal's structure and ground state.", "Sm is calculated as trivalent, with its 4f electrons held in the core, so their moment and levels are left out. Its PAW file is pslibrary's, regenerated with an added f projector that was set by agreement with VASP.", "Sm's empty 4f level may really lie below the conduction band, and narrow the gap.", "The gap in r²SCAN is usually too narrow, unless a real 4f level lies inside it."], "caution": "Some of these results are doubtful; see the notes after them.", "values": {"electron_mass_mₑ": 0.54, "electron_masses_by_direction_mₑ": {"at 18° from [011]": 0.58, "across that direction": 0.53}, "electron_density_of_states_mass_mₑ": 0.54, "effective_density_of_conduction_states_at_300_K_per_cm3": 9.8e+18, "conduction_bottom_at": "Γ", "distance_to_the_next_conduction_band_eV": 0.58, "hole_mass_mₑ": 18, "hole_masses_by_direction_mₑ": {"at 10° from [1−1−1]": 9.5, "at 14° from the normal to the bc plane": 23, "at 7° from [01−1]": "over 50"}, "hole_density_of_states_mass_mₑ": 15, "effective_density_of_valence_states_at_300_K_per_cm3": 1.5e+21, "valence_top_at": "zone-boundary point k = (0.5, −0.5, 0)", "distance_to_the_next_valence_band_eV": 0.0}, "structure": {"cell": {"a": 7.167, "b": 8.609, "c": 8.88, "alpha": 99.06, "beta": 112.3, "gamma": 106.53}, "sites": [["Sm", "2i", 0.0925, 0.2651, 0.2592], ["H", "2i", 0.4909, 0.8611, 0.7508], ["P", "2i", 0.0714, 0.3799, 0.6569], ["P", "2i", 0.2089, 0.1874, 0.8936], ["P", "2i", 0.3872, 0.7132, 0.4198], ["P", "2i", 0.4249, 0.8706, 0.1522], ["O", "2i", 0.055, 0.0222, 0.7619], ["O", "2i", 0.0979, 0.5616, 0.6972], ["O", "2i", 0.1614, 0.3435, 0.8373], ["O", "2i", 0.1665, 0.3149, 0.5505], ["O", "2i", 0.1818, 0.742, 0.4304], ["O", "2i", 0.1937, 0.8024, 0.0262], ["O", "2i", 0.2364, 0.2116, 0.0706], ["O", "2i", 0.3219, 0.5416, 0.3058], ["O", "2i", 0.4387, 0.2304, 0.4011], ["O", "2i", 0.4449, 0.9387, 0.8116], ["O", "2i", 0.4487, 0.2276, 0.9039], ["O", "2i", 0.4605, 0.8559, 0.3349]], "relaxed_in": "r²SCAN", "starting_structure": "a calculated one from the Materials Project"}, "ground_state": {"method": "r²SCAN", "program": "our DFT code", "energy_above_hull_meV_per_atom": 0, "magnetic_order_without_4f_moments": "none"}, "notes_on_the_results": {"notes": ["Holes, whose edge lies at the zone-boundary point k = (0.5, −0.5, 0): 9.49 mₑ at 10° from [1−1−1], 23.4 at 14° from the normal to the bc plane and 61 at 7° from [01−1], with a harmonic mean of 18.2. Their density-of-states mass, with all bands and valleys, is 15.1 mₑ. At the edge's own wavevector, the next band lies 0.06 eV lower. Among the states within 0.1 eV of the edge, that vertical distance falls to zero."], "on_the_method": {"known_error": "We have no test on bands as narrow as its holes', whose masses depend strongly on the functional, and whose real carriers often hop as small polarons."}}, "run_times": {"this_property": ["Our DFT code, r²SCAN single point with band energies, 5 runs (36 atoms, 24 k-points): from 17 s (bands at 61 k-points) to 43 s (bands at 306 k-points) on 16 vCPUs (AMD EPYC), summing to 3.0 min.", "BoltzTraP2, band interpolation and Boltzmann transport (36 atoms, 11 bands, 580 irreducible k-points): 10 s on 4 vCPUs (AMD EPYC).", "Together these used 49 vCPU-minutes."]}}